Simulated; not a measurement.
{"formula": "Na3ZnB5O10", "space_group": "P2_1/c", "property": "orbital make-up of the electronic states", "method": {"name": "r²SCAN, with Löwdin's projections of the states", "program": "our DFT code", "known_error": "In our tests on 61 crystals, our DFT code and VASP agreed within 0.05 eV on a centre and 1 point on a share nine times in ten, but another choice of orbitals often changes a share by 10 to 60% of itself, and typically moves a centre by 0.1 eV, or by 0.3 for an early metal's d and 0.7 for a metal's p."}, "notes": ["Our DFT code projects the states on free atoms' orbitals, made orthogonal by Löwdin's method, and our own script averages over energy, so counts and shares are approximate.", "A shell's centre is the mean energy of the middle 80% of its filled states, over all its element's atoms, and its marks are the means around their 10% and 90% points. Its count includes its share of the bonds, so a formally empty shell has one too.", "What a shell has below the lowest energy that is counted, as in the 2s bands of N, O and F, is left out, so its count can be short.", "In our tests against measurement (in arXiv:1505.05245 and arXiv:2007.11150), r²SCAN put the d states of Zn and Cd 1.6 to 3.2 eV too high.", "Energies are from the valence-band top, and states are counted down to −12 eV, or −17 for Zn 3d. A shell may have gaps between its marks, so its centre is a mean and needn't be a level. Weight in a distant band can pull a mark far out, and the centre too.", "The shares of the highest filled and the lowest empty state are means over any states that are degenerate with them. Those within 0.3 eV can differ, since a flatter band nearby can outweigh that state.", "The remaining notes are on the crystal's structure and ground state.", "The gap in r²SCAN is typically 20 to 30% too narrow, by our tests."], "caution": "Some of these results are doubtful; see the notes after them.", "structure": {"cell": {"a": 6.505, "b": 18.164, "c": 7.9, "beta": 114.22}, "sites": [["Na", "4e", 0.1291, 0.0694, 0.3428], ["Na", "4e", 0.1674, 0.0803, 0.8918], ["Na", "4e", 0.2948, 0.741, 0.4201], ["Zn", "4e", 0.3566, 0.5959, 0.1978], ["B", "4e", 0.0503, 0.1952, 0.5015], ["B", "4e", 0.2956, 0.2032, 0.1698], ["B", "4e", 0.3171, 0.5768, 0.8414], ["B", "4e", 0.3274, 0.5714, 0.5357], ["B", "4e", 0.4374, 0.1658, 0.7292], ["O", "4e", 0.0863, 0.229, 0.0407], ["O", "4e", 0.126, 0.674, 0.1491], ["O", "4e", 0.1998, 0.1455, 0.6235], ["O", "4e", 0.2436, 0.5455, 0.6626], ["O", "4e", 0.2588, 0.5434, 0.9652], ["O", "4e", 0.2603, 0.5402, 0.3683], ["O", "4e", 0.3301, 0.1304, 0.1953], ["O", "4e", 0.4319, 0.6425, 0.8751], ["O", "4e", 0.4607, 0.2455, 0.7586], ["O", "4e", 0.477, 0.6298, 0.5881]], "relaxed_in": "r²SCAN", "starting_structure": "a calculated one from the Materials Project"}, "values": {"filled_shells": {"Zn 3d": {"electrons_per_atom": 9.9, "centre_eV": -3.55, "lower_mark_eV": -4.8, "upper_mark_eV": -1.2}, "B 2p": {"electrons_per_atom": 1.1, "centre_eV": -4.91, "lower_mark_eV": -7.3, "upper_mark_eV": -2.1}, "O 2p": {"electrons_per_atom": 5.0, "centre_eV": -2.91, "lower_mark_eV": -6.9, "upper_mark_eV": -0.6}}, "shares_within_0.3_eV_of_the_valence_band_top_percent": {"O 2p": 86, "Zn 3d": 10, "B 2p": 1, "the rest": 3}, "shares_within_0.3_eV_of_the_conduction_band_bottom_percent": {"O 2p": 3, "B 2p": 2, "the rest": 96}, "shares_of_the_highest_filled_state_percent": {"O 2p": 86, "Zn 3d": 11, "B 2p": 1, "the rest": 2}, "shares_of_the_lowest_empty_state_percent": {"O 2p": 1, "B 2p": 1, "the rest": 98}}, "ground_state": {"method": "r²SCAN", "program": "our DFT code", "energy_above_hull_meV_per_atom": 0, "magnetic_order": "none"}, "notes_on_the_results": {"notes": ["The rest of the states lies in shells that aren't named, such as most elements' outer s, or in no orbital, as between the atoms. At the conduction-band bottom it is so large that the named shells are a poor description. Most metals' empty p shells aren't projected on, so their neighbours' counts and shares take in part of that weight."]}, "run_times": {"this_property": ["Our DFT code, r²SCAN single point with density of states (76 atoms, 60 k-points, 240-point k-mesh for the density of states): 5.2 min on 16 vCPUs (AMD EPYC)."]}}